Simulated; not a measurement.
{"series": "A molecule breaks one of a surface atom's bonds (the etchant: HCl; the proton's relay: none; the surface: α-quartz SiO₂(10-10) with 7.6 vicinal silanols per nm²; the site: 1; the bond: to *O (a back bond); the atom's bonds to the solid: 3)", "what_changes": "the atom's end groups", "about": "These values are gathered from the members' own records, and the series may have further members that aren't given here. A pair of members is compared in the methods that have both. The methods disagree on it if two put it in opposite orders, each by more than any stated margin, and it's otherwise too close to tell if one is within that margin. Signs are counted likewise. A percentage is null where the mean size is within the margin. Agreement between methods doesn't show that they're right.", "quantities": [{"quantity": "the barrier from the lowest earlier minimum on the surface to the saddle, in eV", "methods_and_checks": ["Plane-wave PAW DFT on slabs in VASP 6.6.1, with no zero-point terms. A learned potential proposed the structures, r²SCAN+rVV10 converged them, and any other method is a single point on those. Where 17 saddles from the same search were set against experiments, mostly for small molecules on silicon and metals, r²SCAN+rVV10's energy from the gas was off by 0.38 eV on average (70% of their mean size), and too low in 16. Against seven measured activation energies of eliminations from silanes, halodisilanes and germanes in the gas, r²SCAN+rVV10 with zero-point terms was off by 0.18 eV on average (8%), and missed our mark on the changes between like reactions (0.28 eV off, or about 100% of their mean size). On those molecules ωB97M-V (7%) and CCSD(T) (5%) met our marks. The highest step of one atom's removal didn't predict the measured activation energies of eight whole etches of Si and SiO₂, and missed our mark. Three of those, all by halogens or their atoms, had a stage for which no path to a stable product was found, and the other five were off by 0.8 eV on average (about 80%). These checks, and any counts of repeated searches, are from calculations in our DFT code, another code. The quickest 26 of 28 steps that were searched afresh in both codes had the same sort of outcome, though in one a search found only a part of the path. Their r²SCAN+rVV10 barriers and other energies differed by a mean 0.018 eV (under 2%), and by at most 0.05 eV but for two reaction energies (0.13 and 0.28 eV), whose searches probably found different products. The other 2 weren't compared. RPBE has no dispersion term, so can put a state that dispersion binds, as it does a large adsorbed molecule, far too high. The methods' agreement is therefore also counted without it. A value “on a cluster” is a hybrid's on the slab, corrected to the named method on a cluster that is cut from it, and so isn't independent of that hybrid's."], "members": [{"member": "(OH)", "r²SCAN+rVV10": 2.11, "CCSD(T) on a cluster": 2.37, "HSE06-D3(BJ)": 2.21, "rev-vdW-DF2": 2.05, "RPBE": 2.5, "ωB97M-V on a cluster": 2.21}, {"member": "F", "note": "Its own record lists a doubt.", "r²SCAN+rVV10": 2.03, "CCSD(T) on a cluster": 2.32, "HSE06-D3(BJ)": 2.13, "rev-vdW-DF2": 2.03, "RPBE": 2.58, "ωB97M-V on a cluster": 2.17}], "agreement": {"margin": 0.03, "all methods but CCSD(T) on a cluster and RPBE and ωB97M-V on a cluster": {"on_each_member's_sign": {"agree": 2, "disagree": 0}, "on_each_pair's_order": {"agree": 0, "disagree": 0, "too_close_to_tell": 1}}, "all methods": {"on_each_member's_sign": {"agree": 2, "disagree": 0}, "on_each_pair's_order": {"agree": 0, "disagree": 1}}, "HSE06-D3(BJ) against r²SCAN+rVV10": {"on_each_member's_sign": {"agree": 2, "disagree": 0}, "on_each_pair's_order": {"agree": 1, "disagree": 0}, "mean_difference": 0.1, "mean_absolute_difference_as_percent_of_the_mean_size": 4.8, "mean_absolute_difference_in_changes_between_members_as_percent_of_their_mean_size": 0.0}, "rev-vdW-DF2 against r²SCAN+rVV10": {"on_each_member's_sign": {"agree": 2, "disagree": 0}, "on_each_pair's_order": {"agree": 0, "disagree": 0, "too_close_to_tell": 1}, "mean_difference": -0.03, "mean_absolute_difference_as_percent_of_the_mean_size": 1.4, "mean_absolute_difference_in_changes_between_members_as_percent_of_their_mean_size": 75.0}, "CCSD(T) on a cluster against r²SCAN+rVV10": {"on_each_member's_sign": {"agree": 2, "disagree": 0}, "on_each_pair's_order": {"agree": 1, "disagree": 0}, "mean_difference": 0.275, "mean_absolute_difference_as_percent_of_the_mean_size": 13.3, "mean_absolute_difference_in_changes_between_members_as_percent_of_their_mean_size": 37.5}, "RPBE against r²SCAN+rVV10": {"on_each_member's_sign": {"agree": 2, "disagree": 0}, "on_each_pair's_order": {"agree": 0, "disagree": 1}, "mean_difference": 0.47, "mean_absolute_difference_as_percent_of_the_mean_size": 22.7, "mean_absolute_difference_in_changes_between_members_as_percent_of_their_mean_size": 200.0}, "ωB97M-V on a cluster against r²SCAN+rVV10": {"on_each_member's_sign": {"agree": 2, "disagree": 0}, "on_each_pair's_order": {"agree": 1, "disagree": 0}, "mean_difference": 0.12, "mean_absolute_difference_as_percent_of_the_mean_size": 5.8, "mean_absolute_difference_in_changes_between_members_as_percent_of_their_mean_size": 50.0}}}, {"quantity": "the largest rise on the whole way from the reactants to the products, any desorption included, in eV", "methods_and_checks": ["Plane-wave PAW DFT on slabs in VASP 6.6.1, with no zero-point terms. A learned potential proposed the structures, r²SCAN+rVV10 converged them, and any other method is a single point on those. Where 17 saddles from the same search were set against experiments, mostly for small molecules on silicon and metals, r²SCAN+rVV10's energy from the gas was off by 0.38 eV on average (70% of their mean size), and too low in 16. Against seven measured activation energies of eliminations from silanes, halodisilanes and germanes in the gas, r²SCAN+rVV10 with zero-point terms was off by 0.18 eV on average (8%), and missed our mark on the changes between like reactions (0.28 eV off, or about 100% of their mean size). On those molecules ωB97M-V (7%) and CCSD(T) (5%) met our marks. The highest step of one atom's removal didn't predict the measured activation energies of eight whole etches of Si and SiO₂, and missed our mark. Three of those, all by halogens or their atoms, had a stage for which no path to a stable product was found, and the other five were off by 0.8 eV on average (about 80%). These checks, and any counts of repeated searches, are from calculations in our DFT code, another code. The quickest 26 of 28 steps that were searched afresh in both codes had the same sort of outcome, though in one a search found only a part of the path. Their r²SCAN+rVV10 barriers and other energies differed by a mean 0.018 eV (under 2%), and by at most 0.05 eV but for two reaction energies (0.13 and 0.28 eV), whose searches probably found different products. The other 2 weren't compared. RPBE has no dispersion term, so can put a state that dispersion binds, as it does a large adsorbed molecule, far too high. The methods' agreement is therefore also counted without it. A value “on a cluster” is a hybrid's on the slab, corrected to the named method on a cluster that is cut from it, and so isn't independent of that hybrid's."], "members": [{"member": "(OH)", "r²SCAN+rVV10": 2.11, "CCSD(T) on a cluster": 2.37, "HSE06-D3(BJ)": 2.21, "rev-vdW-DF2": 2.05, "RPBE": 2.5, "ωB97M-V on a cluster": 2.21}, {"member": "F", "note": "Its own record lists a doubt.", "r²SCAN+rVV10": 2.03, "CCSD(T) on a cluster": 2.32, "HSE06-D3(BJ)": 2.13, "rev-vdW-DF2": 2.03, "RPBE": 2.58, "ωB97M-V on a cluster": 2.17}], "agreement": {"margin": 0.03, "all methods but CCSD(T) on a cluster and RPBE and ωB97M-V on a cluster": {"on_each_member's_sign": {"agree": 2, "disagree": 0}, "on_each_pair's_order": {"agree": 0, "disagree": 0, "too_close_to_tell": 1}}, "all methods": {"on_each_member's_sign": {"agree": 2, "disagree": 0}, "on_each_pair's_order": {"agree": 0, "disagree": 1}}, "HSE06-D3(BJ) against r²SCAN+rVV10": {"on_each_member's_sign": {"agree": 2, "disagree": 0}, "on_each_pair's_order": {"agree": 1, "disagree": 0}, "mean_difference": 0.1, "mean_absolute_difference_as_percent_of_the_mean_size": 4.8, "mean_absolute_difference_in_changes_between_members_as_percent_of_their_mean_size": 0.0}, "rev-vdW-DF2 against r²SCAN+rVV10": {"on_each_member's_sign": {"agree": 2, "disagree": 0}, "on_each_pair's_order": {"agree": 0, "disagree": 0, "too_close_to_tell": 1}, "mean_difference": -0.03, "mean_absolute_difference_as_percent_of_the_mean_size": 1.4, "mean_absolute_difference_in_changes_between_members_as_percent_of_their_mean_size": 75.0}, "CCSD(T) on a cluster against r²SCAN+rVV10": {"on_each_member's_sign": {"agree": 2, "disagree": 0}, "on_each_pair's_order": {"agree": 1, "disagree": 0}, "mean_difference": 0.275, "mean_absolute_difference_as_percent_of_the_mean_size": 13.3, "mean_absolute_difference_in_changes_between_members_as_percent_of_their_mean_size": 37.5}, "RPBE against r²SCAN+rVV10": {"on_each_member's_sign": {"agree": 2, "disagree": 0}, "on_each_pair's_order": {"agree": 0, "disagree": 1}, "mean_difference": 0.47, "mean_absolute_difference_as_percent_of_the_mean_size": 22.7, "mean_absolute_difference_in_changes_between_members_as_percent_of_their_mean_size": 200.0}, "ωB97M-V on a cluster against r²SCAN+rVV10": {"on_each_member's_sign": {"agree": 2, "disagree": 0}, "on_each_pair's_order": {"agree": 1, "disagree": 0}, "mean_difference": 0.12, "mean_absolute_difference_as_percent_of_the_mean_size": 5.8, "mean_absolute_difference_in_changes_between_members_as_percent_of_their_mean_size": 50.0}}}, {"quantity": "the saddle's energy from the gas, in eV", "methods_and_checks": ["Plane-wave PAW DFT on slabs in VASP 6.6.1, with no zero-point terms. A learned potential proposed the structures, r²SCAN+rVV10 converged them, and any other method is a single point on those. Where 17 saddles from the same search were set against experiments, mostly for small molecules on silicon and metals, r²SCAN+rVV10's energy from the gas was off by 0.38 eV on average (70% of their mean size), and too low in 16. Against seven measured activation energies of eliminations from silanes, halodisilanes and germanes in the gas, r²SCAN+rVV10 with zero-point terms was off by 0.18 eV on average (8%), and missed our mark on the changes between like reactions (0.28 eV off, or about 100% of their mean size). On those molecules ωB97M-V (7%) and CCSD(T) (5%) met our marks. The highest step of one atom's removal didn't predict the measured activation energies of eight whole etches of Si and SiO₂, and missed our mark. Three of those, all by halogens or their atoms, had a stage for which no path to a stable product was found, and the other five were off by 0.8 eV on average (about 80%). These checks, and any counts of repeated searches, are from calculations in our DFT code, another code. The quickest 26 of 28 steps that were searched afresh in both codes had the same sort of outcome, though in one a search found only a part of the path. Their r²SCAN+rVV10 barriers and other energies differed by a mean 0.018 eV (under 2%), and by at most 0.05 eV but for two reaction energies (0.13 and 0.28 eV), whose searches probably found different products. The other 2 weren't compared. RPBE has no dispersion term, so can put a state that dispersion binds, as it does a large adsorbed molecule, far too high. The methods' agreement is therefore also counted without it. A value “on a cluster” is a hybrid's on the slab, corrected to the named method on a cluster that is cut from it, and so isn't independent of that hybrid's."]}, {"quantity": "the adsorption energy, in eV", "methods_and_checks": ["Plane-wave PAW DFT on slabs in VASP 6.6.1, with no zero-point terms. A learned potential proposed the structures, r²SCAN+rVV10 converged them, and any other method is a single point on those. Where 17 saddles from the same search were set against experiments, mostly for small molecules on silicon and metals, r²SCAN+rVV10's energy from the gas was off by 0.38 eV on average (70% of their mean size), and too low in 16. Against seven measured activation energies of eliminations from silanes, halodisilanes and germanes in the gas, r²SCAN+rVV10 with zero-point terms was off by 0.18 eV on average (8%), and missed our mark on the changes between like reactions (0.28 eV off, or about 100% of their mean size). On those molecules ωB97M-V (7%) and CCSD(T) (5%) met our marks. The highest step of one atom's removal didn't predict the measured activation energies of eight whole etches of Si and SiO₂, and missed our mark. Three of those, all by halogens or their atoms, had a stage for which no path to a stable product was found, and the other five were off by 0.8 eV on average (about 80%). These checks, and any counts of repeated searches, are from calculations in our DFT code, another code. The quickest 26 of 28 steps that were searched afresh in both codes had the same sort of outcome, though in one a search found only a part of the path. Their r²SCAN+rVV10 barriers and other energies differed by a mean 0.018 eV (under 2%), and by at most 0.05 eV but for two reaction energies (0.13 and 0.28 eV), whose searches probably found different products. The other 2 weren't compared. RPBE has no dispersion term, so can put a state that dispersion binds, as it does a large adsorbed molecule, far too high. The methods' agreement is therefore also counted without it. A value “on a cluster” is a hybrid's on the slab, corrected to the named method on a cluster that is cut from it, and so isn't independent of that hybrid's."]}, {"quantity": "the reaction energy, in eV", "methods_and_checks": ["Plane-wave PAW DFT on slabs in VASP 6.6.1, with no zero-point terms. A learned potential proposed the structures, r²SCAN+rVV10 converged them, and any other method is a single point on those. Where 17 saddles from the same search were set against experiments, mostly for small molecules on silicon and metals, r²SCAN+rVV10's energy from the gas was off by 0.38 eV on average (70% of their mean size), and too low in 16. Against seven measured activation energies of eliminations from silanes, halodisilanes and germanes in the gas, r²SCAN+rVV10 with zero-point terms was off by 0.18 eV on average (8%), and missed our mark on the changes between like reactions (0.28 eV off, or about 100% of their mean size). On those molecules ωB97M-V (7%) and CCSD(T) (5%) met our marks. The highest step of one atom's removal didn't predict the measured activation energies of eight whole etches of Si and SiO₂, and missed our mark. Three of those, all by halogens or their atoms, had a stage for which no path to a stable product was found, and the other five were off by 0.8 eV on average (about 80%). These checks, and any counts of repeated searches, are from calculations in our DFT code, another code. The quickest 26 of 28 steps that were searched afresh in both codes had the same sort of outcome, though in one a search found only a part of the path. Their r²SCAN+rVV10 barriers and other energies differed by a mean 0.018 eV (under 2%), and by at most 0.05 eV but for two reaction energies (0.13 and 0.28 eV), whose searches probably found different products. The other 2 weren't compared. RPBE has no dispersion term, so can put a state that dispersion binds, as it does a large adsorbed molecule, far too high. The methods' agreement is therefore also counted without it. A value “on a cluster” is a hybrid's on the slab, corrected to the named method on a cluster that is cut from it, and so isn't independent of that hybrid's."], "members": [{"member": "(OH)", "note": "It's to the lowest product found, which is at another bond or site than the path. The path's own is +0.98 eV in r²SCAN+rVV10. ", "r²SCAN+rVV10": 0.1, "HSE06-D3(BJ)": 0.13, "rev-vdW-DF2": 0.13, "RPBE": 0.48}, {"member": "F", "note": "Its own record lists a doubt. It's to the lowest product found. The path's own is +0.18 eV in r²SCAN+rVV10, from a higher form of the surface. This value counts from a form of the surface 0.05 eV below the prepared one in r²SCAN+rVV10.", "r²SCAN+rVV10": 0.15, "HSE06-D3(BJ)": 0.2, "rev-vdW-DF2": 0.2, "RPBE": 0.48}], "agreement": {"margin": 0.03, "all methods but RPBE": {"on_each_member's_sign": {"agree": 2, "disagree": 0}, "on_each_pair's_order": {"agree": 1, "disagree": 0}}, "all methods": {"on_each_member's_sign": {"agree": 2, "disagree": 0}, "on_each_pair's_order": {"agree": 0, "disagree": 0, "too_close_to_tell": 1}}, "HSE06-D3(BJ) against r²SCAN+rVV10": {"on_each_member's_sign": {"agree": 2, "disagree": 0}, "on_each_pair's_order": {"agree": 1, "disagree": 0}, "mean_difference": 0.04, "mean_absolute_difference_as_percent_of_the_mean_size": 32.0, "mean_absolute_difference_in_changes_between_members_as_percent_of_their_mean_size": 40.0}, "rev-vdW-DF2 against r²SCAN+rVV10": {"on_each_member's_sign": {"agree": 2, "disagree": 0}, "on_each_pair's_order": {"agree": 1, "disagree": 0}, "mean_difference": 0.04, "mean_absolute_difference_as_percent_of_the_mean_size": 32.0, "mean_absolute_difference_in_changes_between_members_as_percent_of_their_mean_size": 40.0}, "RPBE against r²SCAN+rVV10": {"on_each_member's_sign": {"agree": 2, "disagree": 0}, "on_each_pair's_order": {"agree": 0, "disagree": 0, "too_close_to_tell": 1}, "mean_difference": 0.355, "mean_absolute_difference_as_percent_of_the_mean_size": 284.0, "mean_absolute_difference_in_changes_between_members_as_percent_of_their_mean_size": 100.0}}}]}